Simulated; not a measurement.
{"formula": "NpHIBr", "space_group": "R3m", "property": "orbital make-up of the electronic states", "method": {"name": "r²SCAN+rVV10, with Löwdin's projections of the states", "program": "our DFT code", "known_error": "In our tests on 61 crystals, our DFT code and VASP agreed within 0.05 eV on a centre and 1 point on a share nine times in ten, but another choice of orbitals often changes a share by 10 to 60% of itself, and typically moves a centre by 0.1 eV, or by 0.3 for an early metal's d and 0.7 for a metal's p."}, "notes": ["Our DFT code projects the states on free atoms' orbitals, made orthogonal by Löwdin's method, and our own script averages over energy, so counts and shares are approximate.", "A shell's centre is the mean energy of the middle 80% of its filled states, over all its element's atoms, and its marks are the means around their 10% and 90% points. Its count includes its share of the bonds, so a formally empty shell has one too.", "Energies are from the valence-band top, and states are counted down to −12 eV, or −17 for Np 6d, I 5p and Br 4p. A shell may have gaps between its marks, so its centre is a mean and needn't be a level. Weight in a distant band can pull a mark far out, and the centre too.", "In reality the 5f states of Np are much changed by spin–orbit coupling and by correlation, which are left out, so their figures are only a rough guide.", "The shares of the highest filled and the lowest empty state are means over any states that are degenerate with them. Those within 0.3 eV can differ, since a flatter band nearby can outweigh that state.", "The rest of the states lies in shells that aren't named, such as most elements' outer s, or in no orbital, as between the atoms. Most metals' empty p shells aren't projected on, so their neighbours' counts and shares take in part of that weight.", "The d shell of Np is wide enough to take in part of the neighbours' states, so its weight in the filled states can be too high.", "These states are calculated without spin–orbit coupling, which would split Br 4p and I 5p.", "The remaining notes are on the crystal's structure and ground state.", "A partly filled 5f shell has several states in r²SCAN, and a calculation can end in one that is up to 0.1 eV per atom above the lowest, with another gap and another ranking of the magnetic orders.", "The ground state's moments on neptunium are the spins alone, without the orbital moments that spin–orbit coupling brings. The real moments on neptunium, and their order, may be quite different, or they may vanish.", "r²SCAN puts the filled 5f levels of neptunium too high and the empty ones too low, so the real gap may be much wider than r²SCAN's, as it was by 1.5 to 2 eV in our tests of three dioxides.", "With spin–orbit coupling a gap in r²SCAN+rVV10 is usually too narrow, so it needn't be nearer the real one than the gap without.", "r²SCAN+rVV10 can choose the wrong magnetic order, or give one to a crystal that really has none."], "structure": {"cell": {"a": 4.031, "c": 22.191}, "sites": [["Np", "3a", 0, 0, 0], ["H", "3a", 0, 0, 0.336], ["I", "3a", 0, 0, 0.7654], ["Br", "3a", 0, 0, 0.5805]], "relaxed_in": "r²SCAN+rVV10", "starting_structure": "a calculated one from the Alexandria database"}, "values": {"filled_shells": {"Np 6d": {"electrons_per_atom": 2.0, "centre_eV": null, "lower_mark_eV": null, "upper_mark_eV": -1.9}, "Np 5f": {"electrons_per_atom": 4.2, "centre_eV": -0.15, "lower_mark_eV": -1.4, "upper_mark_eV": 0.0}, "H 1s": {"electrons_per_atom": 1.1, "centre_eV": -3.35, "lower_mark_eV": -5.2, "upper_mark_eV": -2.1}, "I 5p": {"electrons_per_atom": 5.1, "centre_eV": -2.6, "lower_mark_eV": -4.1, "upper_mark_eV": -1.7}, "Br 4p": {"electrons_per_atom": 5.2, "centre_eV": -3.78, "lower_mark_eV": -4.9, "upper_mark_eV": -2.7}}, "shares_within_0.3_eV_of_the_valence_band_top_percent": {"Np 5f": 94, "I 5p": 3, "Np 6d": 1, "Br 4p": 1}, "shares_within_0.3_eV_of_the_conduction_band_bottom_percent": {"Np 5f": 85, "Np 6d": 10, "Br 4p": 2, "I 5p": 1, "the rest": 2}, "shares_of_the_highest_filled_state_percent": {"Np 5f": 90, "I 5p": 5, "Br 4p": 3, "Np 6d": 2}, "shares_of_the_lowest_empty_state_percent": {"Np 5f": 82, "Np 6d": 13, "Br 4p": 2, "I 5p": 1, "the rest": 2}}, "ground_state": {"method": "r²SCAN+rVV10", "program": "our DFT code", "energy_above_hull_meV_per_atom": 0, "magnetic_order": "antiferromagnetic"}, "notes_on_the_results": {"notes": ["Part of Np 6d lies far down, among the s bands, which pull its lower mark down to −10.8 eV, and can pull its centre too, which comes out at −3.87 eV, so neither is given as a value."]}, "run_times": {"this_property": ["Our DFT code, r²SCAN+rVV10 single point with density of states (16 atoms, 48 k-points, 504-point k-mesh for the density of states, spin-polarised): 3.5 min on 16 vCPUs (Intel Xeon)."]}}